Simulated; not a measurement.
{"formula": "K2GeF6", "space_group": "P6_3mc", "property": "Pockels effect", "method": {"name": "r²SCAN perturbation theory for χ⁽²⁾, the Raman tensors, the Born charges and the vibrations at Γ, in a clamped cell at 0 K and at low optical frequency", "program": "The DFT code, with our own scripts for combining those by Veithen, Gonze and Ghosez's formula", "known_error": "In our tests on ten bulk crystals with gaps over 1.5 eV in r²SCAN, a main entry was typically 16% from the measured one and 0.6 to 1.3 times it, but three or four times off against films of AlN and GaN, and other entries were rougher."}, "notes": ["r is in Voigt's notation, with x along a and z along c. Symmetry gives the entries that aren't listed, and all change sign in the inverted crystal.", "Each largest value is over all polarisations of the light and directions of the field. The field's sense, which isn't given, is the one that makes r positive, and its parts' signs follow that.", "A field E changes the refractive index n by −n³rE/2.", "The remaining notes are on the crystal's structure and ground state.", "The gap of a halide in r²SCAN is typically 25 to 35% too narrow, by our tests."], "values": {"largest_r_pm_per_V": 0.26, "largest_n3r_pm_per_V": 0.74, "largest_n3r_over_the_permittivity_along_the_field_pm_per_V": 0.12, "of_the_largest_r": {"light_polarised": "at θ = 90° from z, at any φ", "field": "along c", "electrons_part_pm_per_V": 0.07, "ions_part_pm_per_V": 0.2, "clamped_permittivity_along_the_field": 6.18, "vibrations_that_give_most": [{"frequency_cm-1": 125, "part_pm_per_V": 0.29, "kinetic_energy": "87% on K"}, {"frequency_cm-1": 338, "part_pm_per_V": 0.2, "kinetic_energy": "80% on F and 20% on Ge"}, {"frequency_cm-1": 99, "part_pm_per_V": -0.19, "kinetic_energy": "83% on K and 11% on F"}]}, "of_the_largest_n3r_over_the_permittivity": {"light_polarised": "at θ = 72° from z, at any φ", "field": "at θ = 21° from z and at the light's φ", "refractive_index": 1.412, "r_pm_per_V": 0.26, "electrons_part_pm_per_V": 0.07, "ions_part_pm_per_V": 0.19, "clamped_permittivity_along_the_field": 6.12, "vibrations_that_give_most": [{"frequency_cm-1": 125, "part_pm_per_V": 0.19, "kinetic_energy": "87% on K"}, {"frequency_cm-1": 338, "part_pm_per_V": 0.13, "kinetic_energy": "80% on F and 20% on Ge"}]}, "r_pm_per_V": {"r13": -0.26, "r51": -0.14, "r33": -0.11}, "electrons_parts_pm_per_V": {"r13": -0.07, "r51": -0.07, "r33": -0.02}, "ions_parts_pm_per_V": {"r13": -0.2, "r51": -0.07, "r33": -0.09}, "refractive_indices_for_light_polarised": {"across c": 1.412, "along c": 1.405}}, "measured": ["Measured on K2GeF6 (P-3m1): refractive index 1.383 (single crystal, at 589 nm, in the basal plane).", "Measured on K2GeF6 (P-3m1): refractive index 1.381 (single crystal, at 589 nm, along c).", "Measured on K2GeF6 (hexagonal): refractive index 1.383 (at 589 nm, in the basal plane)."], "structure": {"cell": {"a": 5.696, "c": 9.26}, "sites": [["K", "2a", 0, 0, 0], ["K", "2b", "1/3", "2/3", 0.2237], ["Ge", "2b", "1/3", "2/3", 0.8402], ["F", "6c", 0.1811, 0.8189, 0.7327], ["F", "6c", 0.4817, 0.5183, 0.9546]], "relaxed_in": "r²SCAN", "starting_structure": "a calculated one from the Materials Project"}, "ground_state": {"method": "r²SCAN", "program": "dft", "energy_above_hull_meV_per_atom": 0, "magnetic_order": "none"}, "notes_on_the_results": {"notes": ["The electrons' response keeps r²SCAN's own gap, which is about 7.3 eV on its k-mesh, though a mesh can miss the band edges. The cell is clamped, as above its acoustic resonances, so the part that a piezoelectric strain adds is left out.", "The product n³r is largest for about the same light and field as r."]}, "run_times": {"this_property": ["r²SCAN DFPT Raman tensors and χ⁽²⁾ with their ground state (18 atoms, 18 k-points, 48-point k-mesh for the density and further k-points of its own for the field's response): 5 s on one H100 GPU.", "r²SCAN DFPT Γ-point phonons, permittivity and Born charges with their ground state (18 atoms, 48 k-points, further k-points of its own for the field's response): 4 s on one H100 GPU.", "Together these used 9 s of an H100."]}}